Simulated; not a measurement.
{"formula": "Y2RhGe2", "space_group": "C2/m", "property": "relaxed structure and formation energy", "method": {"name": "r²SCAN", "program": "dft", "known_error": "On alloys and other crystals with few anions or none in our tests, it missed measured formation enthalpies by 0.05 eV per atom and volumes by 1.5% on average. Its competing phases and elements may have used any of our builds. Put on one zero, their energies agreed within 0.13 meV per atom in nine of ten, but about one magnetic run in fifty ended in another state."}, "notes": ["A learned potential took the relaxation's first steps, and DFT finished it. No distortion of lower symmetry was looked for, except any that an order of spins or orbitals brings, so the crystal may be unstable against one.", "The hull is built from a list of measured and predicted phases of these elements, in the same method. Most of those were relaxed by a learned potential and then loosely by DFT, which in a few left the potential's cell as it was.", "In our tests the cohesive energies of 22 transition metals missed by 0.4 eV per atom on average, and a compound carries its elements' errors in proportion.", "The states at the Fermi level are averaged over about 0.1 eV.", "A label such as Y1 counts that element's sites, in the structure's order.", "The formation energy is relative to hcp Y (ferromagnetic in r²SCAN, unlike the real metal; the moments lower that metal by about 40 meV per Y atom), fcc Rh and diamond Ge.", "Our list of phases has no other structure of this formula, so none was compared."], "structure": {"cell": {"a": 10.497, "b": 4.288, "c": 10.301, "beta": 117.19}, "sites": [["Y", "4i", 0.0104, 0, 0.3318], ["Y", "4i", 0.1887, 0, 0.116], ["Rh", "4i", 0.2719, 0, 0.6577], ["Ge", "4i", 0.3549, 0, 0.4414], ["Ge", "4i", 0.4812, 0, 0.1163]], "relaxed_in": "r²SCAN", "before_relaxation": {"source": "a calculated one from the Open Quantum Materials Database", "space_group": "C2/m", "cell": {"a": 10.552, "b": 4.306, "c": 10.319, "beta": 117.18}, "sites": [["Y", "4i", 0.0075, 0, 0.3301], ["Y", "4i", 0.1878, 0, 0.115], ["Rh", "4i", 0.2739, 0, 0.6565], ["Ge", "4i", 0.355, 0, 0.4411], ["Ge", "4i", 0.4794, 0, 0.1166]]}}, "values": {"formation_energy_eV_per_atom": -1.028, "energy_above_hull_meV_per_atom": 0, "cohesive_energy_eV_per_atom": 5.32, "band_gap_eV": 0.0, "states_at_fermi_level_per_eV_per_atom": 0.4, "unenhanced_sommerfeld_coefficient_mJ_per_K2_per_mol_of_atoms": 0.94, "density_g_per_cm3": 6.86, "volume_Å3_per_atom": 20.62, "magnetic_order": "none", "dimensions_of_bonding": 3, "is_polar": false, "nearest_neighbours_Å": {"Rh–Ge": 2.48, "Y–Ge": 2.99}, "neighbours": {"Y1": "7 Ge at 3.00 to 3.26 Å, 4 Rh (1 at 3.01, 2 at 3.10 and 1 at 3.22 Å) and 2 Y at 3.50 and 3.57 Å", "Y2": "6 Ge at 2.99 to 3.10 Å, 2 Rh at 3.05 Å and 6 Y at 3.50 to 3.84 Å", "Rh": "4 Ge (2 at 2.48, 1 at 2.57 and 1 at 2.74 Å) and 6 Y at 3.01 to 3.22 Å", "Ge1": "3 Rh (2 at 2.48 and 1 at 2.74 Å), 1 Ge at 2.72 Å and 6 Y at 2.99 to 3.26 Å", "Ge2": "1 Rh at 2.57 Å, 1 Ge at 2.60 Å (Rh–Ge–Ge 109°) and 7 Y at 3.00 to 3.10 Å"}, "shortest_distances_of_other_pairs_Å": {"Rh–Rh": 3.74}, "lowest_mixture_of_other_formulas": [{"formula": "Y3RhGe3", "space_group": "C2/m", "share_of_atoms": 0.7, "formation_energy_eV_per_atom": -1.012, "structure_is_by_analogy": true}, {"formula": "YRhGe", "space_group": "Pnma", "share_of_atoms": 0.3, "formation_energy_eV_per_atom": -1.051, "structure_is_from": "the Materials Project"}], "energy_above_that_mixture_meV_per_atom": -5}, "notes_on_the_results": {"notes": ["The relaxed crystal is itself among the listed phases, one built by analogy with a form of Ho₂RhGe₂.", "No lower state came from starting with parallel or opposed spins."]}, "run_times": {"relaxation_and_ground_state": ["The learned potential PET-MAD, first guess at the structure, which DFT may not use (10 atoms): 14 s on 4 vCPUs (AMD EPYC).", "r²SCAN single point, 4 runs (10 atoms): from 12 s (200 k-points, light settings) to 20 s (64 k-points, spin-polarised) on 4 vCPUs (AMD EPYC), summing to 60 s.", "r²SCAN single point, 9 runs: from 11 s (10 atoms, 192 k-points, spin-polarised, light settings) to 33 s (20 atoms, 96 k-points, spin-polarised, light settings) on 16 vCPUs (AMD EPYC), summing to 2.8 min.", "r²SCAN relaxation (10 atoms, 240 k-points, 6 steps): 14 s on 16 vCPUs (AMD EPYC).", "r²SCAN single point with band energies (10 atoms, 240 k-points, bands at 283 k-points): 23 s on 16 vCPUs (AMD EPYC).", "Together these used 59 vCPU-minutes."]}}